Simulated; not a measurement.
{"formula": "CuIn2PSe2", "space_group": "I-4m2", "property": "electronic permittivity and Born charges", "method": {"name": "HSE06 perturbation theory, with the ions held, on the structure from r²SCAN+rVV10", "program": "dft", "known_error": "In our tests of HSE06 on 19 crystals without moments, the electronic permittivity was typically 2% from the measured one, and at worst 35% too low."}, "notes": ["The indices and the reflectance, at normal incidence, hold well below the gap and above the vibrations, and the polarisability is by Clausius and Mossotti's relation. A single permittivity is a mean over directions, and the single index and the reflectance follow from the mean electronic permittivity. The principal indices are listed lowest first, and the birefringence is their spread.", "Tensors have x along a and y in the plane of a and b, and a Born tensor is that of the atom at its site's listed position, with a row for each direction of the field.", "The structure's stability wasn't tested in HSE06.", "The remaining notes are on the crystal's structure and ground state.", "r²SCAN+rVV10 puts Cu's and Ag's filled d levels too high, so such a compound's gap is typically 0.6 to 1.1 eV too narrow, and can close."], "caution": "Some of these results are doubtful; see the notes after them.", "structure": {"cell": {"a": 4.131, "c": 17.335}, "sites": [["Cu", "2a", 0, 0, 0], ["In", "4e", 0, 0, 0.3352], ["P", "2c", 0, 0.5, 0.25], ["Se", "4f", 0, 0.5, 0.5722]], "relaxed_in": "r²SCAN+rVV10", "starting_structure": "a calculated one, made by putting other elements into a structure from the Materials Project or the Crystallography Open Database and relaxing it with the learned potential PET-OMat"}, "values": {"electronic_permittivity": 8.6, "refractive_index": 2.93, "principal_refractive_indices": [2.917, 2.917, 2.963], "birefringence": 0.047, "reflectance_below_the_gap": 0.241, "electronic_polarisability_Å3_per_formula_unit": 25.3, "electronic_permittivity_tensor": [[8.51, 0, 0], [0, 8.51, 0], [0, 0, 8.78]], "born_charges_e": [{"site": "Cu", "mean": 0.98, "tensor": [[1.0, 0, 0], [0, 1.0, 0], [0, 0, 0.96]]}, {"site": "In", "mean": 2.71, "tensor": [[2.79, 0, 0], [0, 2.76, 0], [0, 0, 2.57]]}, {"site": "P", "mean": -2.53, "tensor": [[-2.58, 0, 0], [0, -2.58, 0], [0, 0, -2.43]]}, {"site": "Se", "mean": -1.93, "tensor": [[-1.35, 0, 0], [0, -2.61, 0], [0, 0, -1.83]]}]}, "ground_state": {"method": "r²SCAN+rVV10", "program": "dft", "energy_above_hull_meV_per_atom": 12, "magnetic_order": "none"}, "notes_on_the_results": {"notes": ["Where the gap without exact exchange is narrow or closed, as it is here, HSE06's electronic permittivity can be far off."]}, "run_times": {"this_property": ["HSE06 single point (6 atoms, 64 k-points): 14 s on 16 vCPUs (AMD EPYC).", "HSE06 DFPT permittivity and Born charges with their ground state (6 atoms, 64 k-points): 16 min on 16 vCPUs (AMD EPYC).", "HSE06 DFPT permittivity and Born charges with their ground state (6 atoms, 243 k-points, 1,176-point non-uniform k-mesh for the field's response in a reduced basis, 18-point k-mesh for the exact exchange in that response): 24 min on 32 vCPUs (Intel Xeon).", "Together these used 17 vCPU-hours."]}}